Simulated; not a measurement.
{"formula": "Cu2O", "space_group": "Pn-3m", "property": "self-trapping of a carrier as a small polaron", "of": {"carrier": "electron"}, "method": {"name": "r²SCAN supercell at one k-point, searched from several distortions in PBEsol, with the carrier's self-interaction avoided by taking its energy from an orbital of the distorted, neutral cell and its forces from a run with a twentieth of it", "program": "VASP 6.6.1, with our DFT code for the permittivities", "known_error": "In 34 cases in oxides and halides, of which only three were free holes, it agreed with measurement on whether a carrier traps itself."}, "notes": ["A starting distortion around a single atom was calculated for Cu, and for no other element.", "The remaining notes are on the crystal's structure and ground state.", "r²SCAN binds monovalent Cu in oxides too weakly against divalent Cu and the metal, by about 0.1 eV for each Cu atom in our test against measurement. So it makes Cu₂O unstable against CuO and Cu, though the real one is stable.", "r²SCAN puts Cu's and Ag's filled d levels too high, so such a compound's gap is typically 0.8 to 1.5 eV too narrow, and can close."], "values": {"trapping_energy_eV": 0.0}, "structure": {"origin_choice": 2, "cell": {"a": 4.246}, "sites": [["Cu", "4b", 0, 0, 0], ["O", "2a", 0.25, 0.25, 0.25]], "relaxed_in": "r²SCAN", "starting_structure": "a measured one from the Crystallography Open Database"}, "ground_state": {"method": "r²SCAN", "program": "our DFT code", "energy_above_hull_meV_per_atom": 27, "magnetic_order": "none"}, "notes_on_the_results": {"notes": ["The supercell has 54 atoms, and its images lie 9.5 Å apart. In that cell, at one mean-value k-point, away from Γ, VASP relaxed two starting distortions with PBEsol, in which none bound the electron, and then the likeliest of them with r²SCAN. In r²SCAN, at that k-point, the undistorted cell's lowest empty orbital is 82% on Cu and 18% on O, counting only what lies within spheres about the atoms, which would miss much of it if it is s-like.", "No self-trapped electron was found. From the likeliest starting structure it spread too far to count as localised in both functionals, even when the forces that it exerts on the atoms were artificially increased. So the trapping energy is given as 0. A large polaron, wider than the cell, isn't ruled out."]}, "run_times": {"this_property": ["Our DFT code, r²SCAN single point (6 atoms, 108 k-points): 4 s on 4 vCPUs (AMD EPYC).", "Our DFT code, r²SCAN DFPT Γ-point phonons, permittivity and Born charges with their ground state (6 atoms, 500 k-points, 500-point k-mesh for the density and further k-points of its own for the field's response): 13 s on 16 vCPUs (AMD EPYC)."]}}